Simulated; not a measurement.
{"formula": "Y3FeZn", "space_group": "C2/m", "property": "magnetic moments under pressure", "method": {"name": "r²SCAN, from cells of slightly less and more volume with the shape and atoms relaxed, at 0 K", "program": "dft", "known_error": "In our tests of r²SCAN on three strongly magnetic metals, the net moment's fall with pressure was within 12% of the measured one in two of them, but three times too small in YFe₂, and in 29 crystals whose d ln m/d ln V was 1 or more, another meta-GGA found no magnetic order in half, and typically differed by a factor of two in the rest."}, "notes": ["The remaining notes are on the crystal's structure and ground state.", "r²SCAN puts the magnetic metals Cr, Fe and Co too low in energy beside many of their compounds, so one that has been made can seem unstable, most of all where that element is among its competing phases.", "r²SCAN can give a metal moments that are too large, or that the real one lacks, and can choose the wrong order."], "values": {"log_moment_slope_with_log_volume": 0.45, "hydrostatic_bulk_modulus_GPa": 51.1}, "structure": {"cell": {"a": 15.94, "b": 3.71, "c": 8.476, "beta": 87.76}, "sites": [["Y", "4i", 0.0667, 0, 0.194], ["Y", "4i", 0.2264, 0, 0.8164], ["Y", "4i", 0.4015, 0, 0.4421], ["Fe", "4i", 0.2204, 0, 0.4337], ["Zn", "4i", 0.4219, 0, 0.084]], "relaxed_in": "r²SCAN", "starting_structure": "a calculated one from the Alexandria database"}, "ground_state": {"method": "r²SCAN", "program": "dft", "energy_above_hull_meV_per_atom": 92, "magnetic_order": "ferromagnetic"}, "notes_on_the_results": {"notes": ["With 2% less and more volume (steps of 0.02 in ln V), and the shape and atoms relaxed, in the same magnetic order, the pressure changes by +1.06 and −0.98 GPa, which is a bulk modulus of 51.1 GPa. Each 1% of volume changes a by 0.36%, b by 0.35% and c by 0.30%, and the angles too.", "The integral of the spin density's size, which is 0.93 μB per atom, changes by −0.91% when squeezed and by +0.89% when stretched, so d ln m/d ln V is 0.45. The net moment changes by −0.042 and +0.053 μB per formula unit."]}, "run_times": {"this_property": ["r²SCAN relaxation in a fixed cell, 9 runs (10 atoms, 400 k-points, spin-polarised): from 59 s (2 steps) to 3.0 min (4 steps) on 16 vCPUs (Intel Xeon), summing to 15 min."]}}